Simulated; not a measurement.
{"formula": "Ca4In3Al", "space_group": "P4/mmm", "property": "Bader charges", "method": {"name": "r²SCAN, with Bader's analysis of the density", "program": "our DFT code", "known_error": "In our tests on over 100 crystals, our DFT code's and VASP's mean charges of an element differed by 0.01 e in the median, and by about 0.3 e at most, in perchlorates, where our DFT code's match a calculation with all the electrons."}, "notes": ["A Bader charge is not an oxidation state: in a salt it's usually smaller, and in an alloy it also counts how the atoms share the space.", "Our own script averages the atoms' charges, and gives any maximum of the density on a bond between two like atoms of a non-metal or metalloid to those atoms.", "Electrons between the atoms, as in an electride, count as an atom's unless the density has a maximum there."], "values": {"mean_charges_e": {"Ca": 1.3, "In": -1.29, "Al": -1.31}, "mean_basin_volumes_Å3": {"Ca": 15.5, "In": 40.6, "Al": 37.6}}, "structure": {"cell": {"a": 3.815, "c": 15.193}, "sites": [["Ca", "2g", 0, 0, 0.1267], ["Ca", "2g", 0, 0, 0.381], ["In", "1c", 0.5, 0.5, 0], ["In", "2h", 0.5, 0.5, 0.2547], ["Al", "1d", 0.5, 0.5, 0.5]], "relaxed_in": "r²SCAN", "starting_structure": "a calculated one from the Alexandria database"}, "ground_state": {"method": "r²SCAN", "program": "our DFT code", "energy_above_hull_meV_per_atom": 38, "magnetic_order": "none"}, "run_times": {"this_property": ["Our DFT code, r²SCAN single point with Bader charges (8 atoms, 392 k-points): 19 s on 4 vCPUs (AMD EPYC)."]}}